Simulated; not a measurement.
{"formula": "La3AlVS7", "space_group": "P6_3", "property": "spontaneous polarisation and its reversal", "method": {"name": "r²SCAN, by the Berry phase along a path from a relaxed non-polar structure, at 0 K", "program": "The DFT code, with our own scripts for that structure, the path, the branch and the barrier", "known_error": "The error of these figures isn't known, since our tests against measurement counted no such run."}, "notes": ["Of six far references that were found, DFT was given only the two that a learned potential, PET-OMat, chose after relaxing each itself. No value here is the potential's.", "The search can miss a real ferroelectric, as in our tests it did NaNO₂, which reverses by turning its groups.", "The remaining notes are on the crystal's structure and ground state.", "r²SCAN can choose the wrong magnetic order, or give one to a crystal that really has none."], "caution": "Some of these results are doubtful; see the notes after them.", "structure": {"cell": {"a": 10.173, "c": 6.148}, "sites": [["La", "6c", 0.144, 0.3753, 0], ["Al", "2b", "1/3", "2/3", 0.4225], ["V", "2a", 0, 0, 0.3128], ["S", "2b", "1/3", "2/3", 0.7837], ["S", "6c", 0.0894, 0.2274, 0.5653], ["S", "6c", 0.1008, 0.5798, 0.2787]], "relaxed_in": "r²SCAN", "starting_structure": "a calculated one from the Materials Project"}, "values": {"spontaneous_polarisation_μC_per_cm2": null, "switching_barrier_upper_bound_meV_per_atom": null, "polar_well_depth_upper_bound_meV_per_atom": null, "ideal_switching_field_upper_bound_MV_per_cm": null}, "ground_state": {"method": "r²SCAN", "program": "dft", "energy_above_hull_meV_per_atom": 0, "magnetic_order": "antiferromagnetic"}, "notes_on_the_results": {"notes": ["This run failed a check, so its figures are only in these notes, as calculated, and aren't given as values. The route that was found is so long and so high that it says little of the crystal's own polarisation.", "The polarisation came out as 44.1 μC/cm², along +c. The polarisation is the change from the reference, a non-polar structure halfway to the reversed crystal, on the one branch that the Berry phase follows over 11 points of a path from there to the crystal, which are interpolated and not relaxed. It is the charge that this route carries, and one that moves other atoms, or turns whole molecules, can give another size or the opposite sign.", "Relaxed with its symmetry held, the reference has space group P6_3/m, and came out 174 meV per atom above the crystal.", "With its own axes and origin, it has a = 10.899 Å and c = 5.256 Å, with La at 6h (0.3722, 0.0958, 0.25), Al at 2c (1/3, 2/3, 0.25), V at 2b (0, 0, 0), S at 2d (2/3, 1/3, 0.25), S at 6h (0.062, 0.8423, 0.25) and S at 6h (0.1026, 0.5729, 0.25).", "From the reference to the crystal, the crystal's sites move along the polarisation by La +0.60, Al +0.12, V +0.99, S1 −0.73, S2 +1.00 and S3 −0.76 Å, measured from the mean of the S atoms.", "Barrier to reversal: 174 meV per atom, since the reference is the top of the path. Another route could be easier.", "Ideal switching field: 94.0 MV/cm, from the path's steepest slope of the energy against the polarisation, with the whole crystal turning over at once. Real crystals switch at far lower fields, by moving the walls between domains, if they don't break down first.", "The path has a gap at every point that was calculated, and the reference's is 1.27 eV.", "Another reference, in space group P-1, lies 225 meV per atom above the crystal. Its unrelaxed path's barrier is 225 meV per atom. By that route the polarisation would be 27.4 μC/cm² along −c, since other atoms end in other places, and so more or less charge is carried across the crystal.", "The search found only far references, which take a large shear, or a shift of over 1.2 Å for some atom or 0.56 Å as a root mean square. A real crystal may well not switch by so long a route.", "The remaining notes are on the crystal's structure and ground state.", "Without a U, the gap in r²SCAN of a compound with moments on an open d shell can be several times too narrow."]}, "run_times": {"this_property": ["The learned potential PET-OMat, screening of polarisation-switching paths (24 atoms, 6 paths): 24 s on 4 vCPUs (Intel Xeon).", "r²SCAN relaxation, 4 runs (24 atoms, spin-polarised): from 15 s (45 k-points, 2 steps) to 80 s (24 k-points, 15 steps) on 16 vCPUs (AMD EPYC), summing to 2.7 min.", "r²SCAN single point, 2 runs (24 atoms, spin-polarised): 21 s (112 k-points) and 37 s (80 k-points) on 16 vCPUs (AMD EPYC).", "r²SCAN single point with band energies, 4 runs (24 atoms, spin-polarised): from 30 s (112 k-points, bands at 26 k-points) to 1.8 min (80 k-points, bands at 162 k-points) on 16 vCPUs (AMD EPYC), summing to 3.7 min.", "r²SCAN single point with Berry-phase polarisation, 21 runs (24 atoms, spin-polarised): from 70 s (45 k-points) to 3.4 min (36 k-points) on 16 vCPUs (AMD EPYC), summing to 47 min.", "Together these used 14 vCPU-hours."]}}